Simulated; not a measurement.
{"formula": "La4O4SeS2", "space_group": "Amm2", "property": "refractive index and optical absorption", "method": {"name": "r²SCAN by independent particles, moved to HSE06's gap, without excitons, local fields, phonons or spin–orbit coupling", "program": "dft", "known_error": "In our tests on 54 crystals with direct gaps over 1.2 eV, it missed the refractive index measured below the gap by 3% on average, while Abbe numbers were about a quarter too high, and absorption near the edge was often only half the measured."}, "notes": ["Local fields, which are strong in a molecule or a molecular ion, would lower the index most along its bonds, and can halve the birefringence. r²SCAN misplaces the f levels of La, so the transitions from or to them are unreliable.", "The onsets share the error of HSE06's gap. In our tests on 150 semiconductors to which it gave 1 to 4 eV, HSE06 missed the measured gap by 0.3 eV on average, and was up to about 1 eV too narrow in ionic ones.", "Coordinates of k are in the reciprocal axes of the conventional cell.", "The remaining notes are on the crystal's structure and ground state.", "The gap in r²SCAN is typically 20 to 30% too narrow, by our tests."], "values": {"refractive_index_at_long_wavelengths": 2.33, "electronic_permittivity": 5.41, "refractive_index_at_589_nm": 2.46, "refractive_index_at_589_nm_by_polarisation": {"along a": 2.8, "along b": 2.3, "along c": 2.23}, "birefringence_at_long_wavelengths": 0.41, "birefringence_at_589_nm": 0.571, "abbe_number": 12, "onset_of_direct_absorption_at_1_per_μm_eV": 3.38, "onset_above_band_gap_eV": 0.22, "onset_of_direct_absorption_at_10_per_μm_eV": 3.47, "direct_absorption_at_589_nm_per_μm": 0, "efficiency_of_an_ideal_solar_cell_0.5_μm_thick_by_direct_absorption_percent": 1.7}, "structure": {"cell": {"a": 8.531, "b": 4.068, "c": 13.026}, "sites": [["La", "2a", 0, 0, 0], ["La", "2b", 0.5, 0, 0.011], ["La", "4c", 0.2392, 0, 0.6866], ["O", "2a", 0, 0, 0.5892], ["O", "2b", 0.5, 0, 0.6118], ["O", "4c", 0.246, 0, 0.0866], ["Se", "2a", 0, 0, 0.3113], ["S", "4c", 0.3735, 0, 0.3504]], "relaxed_in": "r²SCAN", "starting_structure": "a calculated one, made by putting other elements into a structure from the Materials Project or the Crystallography Open Database and relaxing it with the learned potential PET-OMat"}, "ground_state": {"method": "r²SCAN", "program": "dft", "energy_above_hull_meV_per_atom": 2, "magnetic_order": "none"}, "notes_on_the_results": {"notes": ["Every transition is moved up by 0.63 eV, which makes the least direct gap 3.17 eV, as in HSE06. That is also its band gap.", "The transition across r²SCAN's least direct gap, at the zone-boundary point k = (0.5, 0, 0), is weak: its Kane energy 2|p|²/m is 0.01 eV, as a mean over polarisations (0.00 along a, 0.04 along b and 0.00 along c). The first transition at that point whose mean Kane energy is 1 eV or more lies 0.23 eV higher.", "Some polarisation reaches 1 per μm at 3.37 eV, and at 4.00 eV all of them do, a spread of 0.62 eV. By axis, it is first reached at 3.37 eV along a, 3.81 eV along b and 4.00 eV along c.", "Up to 10 eV, the mean ε₂, smoothed, has peaks of 7.2 at 3.7 eV, 5.2 at 5.5 eV and 7.5 at 8.0 eV.", "Sunlight (AM1.5G) offers 1.1 mA/cm² above the band gap of 3.17 eV, of which a film 500 nm thick on a mirror, with no reflection at its front, absorbs 0.7. With only the radiative loss of a perfect absorber with that gap, a film's efficiency would be 1.7%."]}, "run_times": {"this_property": ["HSE06 single point with band energies (11 atoms, 48 k-points, bands at 1 k-point): 39 s on 16 vCPUs (Intel Xeon).", "r²SCAN single point with independent-particle optics, 2 runs (11 atoms, 96 k-points): 36 s (1 k-point for the optics, 69 empty bands) and 6.4 min (92 empty bands) on 4 vCPUs (AMD EPYC).", "Together these used 38 vCPU-minutes."]}}